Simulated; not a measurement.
{"formula": "Tl2MoCl2F4", "space_group": "C2/m", "property": "magnetic ground state among collinear orders", "method": {"name": "r²SCAN+U (U = 2.7 eV on Mo)", "program": "dft", "known_error": "On oxides and halides with a U in our tests, it told rightly whether a magnet has a net moment or is an antiferromagnet in 158 of 184, missed measured ordered moments by 0.3 μB on average, and gave an order to 10 of 11 that really have none. Its competing phases and elements may have used any of our builds. Put on one zero, their energies agreed within 0.13 meV per atom in nine of ten, but about one magnetic run in fifty ended in another state."}, "notes": ["The moments are spins alone, and a site's is that within a sphere whose radius is about 0.4 of its atom's shortest bond. That holds only a third to three quarters of a 4d or 5d ion's spin.", "The values with spin–orbit coupling rest on a further run, with no atom moved and the spins started along c. All the others leave it out.", "The gap in r²SCAN+U may be too narrow, but a U on Mo or W can also open a gap in a crystal that is really a metal."], "caution": "Some of these results are doubtful; see the notes after them.", "structure": {"cell": {"a": 11.736, "b": 6.208, "c": 5.209, "beta": 94.07}, "sites": [["Tl", "4i", 0.3552, 0, 0.3362], ["Mo", "2a", 0, 0, 0], ["Cl", "4i", 0.1869, 0, 0.8158], ["F", "8j", 0.0536, 0.2249, 0.2369]], "relaxed_in": "r²SCAN+U (U = 2.7 eV on Mo)", "starting_structure": "a calculated one, made by putting other elements into a structure from the Materials Project or the Crystallography Open Database and relaxing it with the learned potential PET-OMat"}, "values": {"magnetic_order": "antiferromagnetic", "kind_of_order_is_decided_in_this_method": false, "net_moment_μB_per_formula_unit": 0.0, "site_moments_μB": {"Mo": [1.06, -1.06]}, "with_spin_orbit": {"sizes_of_spin_moments_μB": {"Mo": 1.06}}, "without_it_on_the_same_k_points": {"sizes_of_spin_moments_μB": {"Mo": 1.06}}, "list_of_orders": [{"order": "the ground state's order (spins opposed in none of the Mo–Mo pairs at 5.21 Å, none at 6.21 Å and all at 6.64 Å)", "energy_meV_per_magnetic_atom": -0.4}, {"order": "spins opposed in all of the Mo–Mo pairs at 5.21 Å, none at 6.21 Å and all at 6.64 Å", "energy_meV_per_magnetic_atom": -0.3}, {"order": "spins opposed in none of the Mo–Mo pairs at 5.21 Å, all at 6.21 Å and half at 6.64 Å", "energy_meV_per_magnetic_atom": -0.2}, {"order": "spins opposed in all of the Mo–Mo pairs at 5.21 Å, all at 6.21 Å and half at 6.64 Å", "energy_meV_per_magnetic_atom": -0.2}, {"order": "parallel spins", "energy_meV_per_magnetic_atom": 0}]}, "ground_state": {"method": "r²SCAN+U", "program": "dft", "energy_above_hull_meV_per_atom": 0}, "notes_on_the_results": {"notes": ["By their coarse meshes of k-points, the list's energies can be several meV off.", "The lowest orders that were compared lie within 1 meV per magnetic atom of each other, so in this method the crystal would order only below about 10 K, if at all, unless other pairs of spins couple more strongly.", "The magnetic order is undecided, since the lowest states are too close to rank with confidence. One of them has a net moment of 2.0 μB per formula unit, and the values are for another. Spins are parallel out to 6.21 Å, and opposed in all of the Mo–Mo pairs at 6.64 Å and in none at 8.10 Å. The spins form alternating (100) layers, 5.9 Å apart.", "This is the lowest state found from seven collinear starts. The list's distances and energies, per Mo, are from rougher runs with fewer k-points, on the structure relaxed from parallel spins. With the full k-points, and relaxed only where that promised a gain, this state lies 0.4 meV per Mo below parallel spins. Relaxing this order promised next to no gain, so its structure is the one to which the parallel start relaxed. The gap depends on the order: in r²SCAN+U and on the same k-points, another state, with a net moment of 2.0 μB per formula unit, has a gap that is 0.09 eV narrower. In the rougher runs, an opposed order at −0.2 meV per Mo has a gap in r²SCAN+U that is 0.22 eV wider than parallel spins'. The list leaves out further states, from +0.2 up.", "The electrons with a U may settle in several states, and this is the lowest that a search found in this cell."]}}